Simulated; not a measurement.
{"formula": "Sc4CoAu3", "space_group": "P4/mmm", "property": "Mössbauer parameters", "of": {"nucleus": "197Au"}, "method": {"name": "r²SCAN", "program": "dft", "known_error": "Those of linear gold(I) were 11 to 38% too small, and those of square-planar gold(III) up to 1.9 mm/s off, most of all where the measured one is near zero. These runs use the DFT code's usual PAW data, as the ground state did."}, "notes": ["The hyperfine field rests on the calculated magnetic order, leaves out its orbital and dipolar parts, which can be as large, and isn't given as a value. It has hardly been tested at this nucleus, and may be several times off.", "Spin–orbit coupling is left out, which can move the gradients at and beside Au. In our tests it moved some heavy elements' by next to nothing, and Bi's in Bi₂Se₃ by over half.", "The gradients are those of the magnetic state, whose order, uneven filling of the orbitals or slight distortion can give a site a gradient or an asymmetry that the structure's symmetry forbids.", "The line was fitted to shifts from −1.47 to +2.45 mm/s, so one outside that range may be further off.", "The remaining notes are on the crystal's structure and ground state.", "r²SCAN puts the magnetic metals Cr, Fe and Co too low in energy beside many of their compounds, so one that has been made can seem unstable, most of all where that element is among its competing phases.", "r²SCAN can give a metal moments that are too large, or that the real one lacks, and can choose the wrong order."], "caution": "Some of these results are doubtful; see the notes after them.", "values": {"sites": {"Au1": {"isomer_shift_mm_per_s": null, "quadrupole_splitting_mm_per_s": 0.1, "Vzz_1e21_V_per_m2": 0.99, "asymmetry": 0, "Vzz_axis": "along c", "contact_hyperfine_field_T": null}, "Au2": {"isomer_shift_mm_per_s": null, "quadrupole_splitting_mm_per_s": -1.06, "Vzz_1e21_V_per_m2": -9.98, "asymmetry": 0, "Vzz_axis": "along c (towards a neighbouring Co)", "contact_hyperfine_field_T": null}}}, "structure": {"cell": {"a": 3.318, "c": 13.436}, "sites": [["Sc", "2g", 0, 0, 0.1124], ["Sc", "2g", 0, 0, 0.3705], ["Co", "1c", 0.5, 0.5, 0], ["Au", "1d", 0.5, 0.5, 0.5], ["Au", "2h", 0.5, 0.5, 0.2413]], "relaxed_in": "r²SCAN", "starting_structure": "a calculated one from the Alexandria database"}, "ground_state": {"method": "r²SCAN", "program": "dft", "energy_above_hull_meV_per_atom": 10, "magnetic_order": "ferromagnetic"}, "notes_on_the_results": {"notes": ["The parameters are for atoms at rest. Velocities are for the γ ray of 77.3 keV. The splitting has the sign of eQVzz, for the ground level's tabulated quadrupole moment Q of +547 mb (Stone, IAEA, INDC(NDS)-0833, 2021). A site's number counts its element's sites in the structure's order.", "At Au1 the isomer shift comes out as +5.78 mm/s.", "At Au1, a coarser mesh of k-points changes the quadrupole splitting by 0.01 mm/s.", "At Au1 the calculation gives a contact hyperfine field of −5.2 T, counted as positive along the crystal's net spin moment.", "At Au2 the isomer shift comes out as +5.83 mm/s.", "At Au2 the calculation gives a contact hyperfine field of +30.3 T, counted as positive along the crystal's net spin moment.", "By Löwdin's projections in the DFT code, Au1's d orbitals hold 9.60 electrons, and dxy + dx²−y² − (dxz + dyz)/2 − dz² is 0.00, with z along the axis of Vzz; Au2's d orbitals hold 9.60 electrons, and dxy + dx²−y² − (dxz + dyz)/2 − dz² is +0.02, with z along the axis of Vzz. These counts move charge from anions to cations, so they compare only between sites with like neighbours, and to about 0.03 electron. A positive imbalance makes Vzz more positive, but uneven p orbitals, which aren't counted, often outweigh it.", "The isomer shift is against a source in Pt, from the density at the nucleus by a straight line that is fitted to the measured shifts of 12 sites. It misses those by nearly a fifth of their range, so the shift isn't given as a value."]}, "run_times": {"this_property": ["r²SCAN single point with electric field gradients (8 atoms, 2,592 k-points, spin-polarised): 51 s on 16 vCPUs (Intel Xeon).", "r²SCAN single point with electric field gradients on a coarser k-mesh as a check (8 atoms, 1,350 k-points, spin-polarised): 2.4 min on 4 vCPUs (Intel Xeon).", "r²SCAN single point (8 atoms, 968 k-points, spin-polarised): 31 s on 16 vCPUs (AMD EPYC).", "Together these used 31 vCPU-minutes."]}}